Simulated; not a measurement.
{"formula": "Ta5Si3", "space_group": "I4/mcm", "property": "relaxed structure and ground state", "method": {"name": "vdW-DF2", "program": "VASP 6.6.1", "in_general": "The crystal is relaxed with density functional theory in VASP, a plane-wave PAW code, using vdW-DF2, a nonlocal van der Waals functional, with spin. DFT starts from a learned potential's guess (PET-MAD or PET-OMat) where that lies near the starting structure, and from the starting structure too where the guess goes far. A few collinear magnetic orders are tried wherever a moment survives, and the relaxation keeps the starting symmetry unless such an order lowers it. All this is at 0 K, for perfectly ordered crystals, without zero-point energy, spin–orbit coupling or a Hubbard U. VASP gives the energies, forces and stresses, and our own optimiser moves the atoms and the cell, with the stress corrected for the finite cutoff."}, "structure": {"cell": {"a": 6.653, "c": 12.132}, "sites": [["Ta", "4c", 0, 0, 0], ["Ta", "16l", 0.1641, 0.6641, 0.1506], ["Si", "4a", 0, 0, 0.25], ["Si", "8h", 0.3694, 0.8694, 0]], "relaxed_in": "vdW-DF2", "starting_structure": "a measured one from the Crystallography Open Database", "before_relaxation": {"space_group": "I4/mcm", "cell": {"a": 6.517, "c": 11.873}, "sites": [["Ta", "4c", 0, 0, 0], ["Ta", "16l", 0.166, 0.666, 0.15], ["Si", "4a", 0, 0, 0.25], ["Si", "8h", 0.375, 0.875, 0]]}}, "values": {"volume_Å3_per_atom": 16.78, "density_g_per_cm3": 12.23, "formation_energy_eV_per_atom": -0.346, "band_gap_eV": 0.0, "magnetic_order": "none"}, "measured": ["Measured at an unlisted temperature: a = 6.517 Å and c = 11.873 Å (Planseeberichte für Pulvermetallurgie 9, 54, 1961; COD 1528331). The relaxed volume is 6.5% larger. In the measured cell, the relaxed fractional coordinates put every atom within 0.06 Å of its measured place. One Si atom's nearest Si in the measured crystal lies at 2.30 Å, and in the relaxed one those two lie 2.46 Å apart. Either the calculation or the measurement may be at fault, since published coordinates are often much less sure than the cell."], "notes_on_the_results": {"notes": ["Relaxed Ta₅Si₃: space group I4/mcm, 16 atoms in the primitive cell, 16.78 Å³ per atom, 12.23 g/cm³", "Neighbours: Ta1 has 6 Si (4 at 2.61 and 2 at 3.03 Å) and 8 Ta at 3.09 Å. Ta2 has 5 Si (1 at 2.66, 2 at 2.69 and 2 at 2.76 Å) and 10 Ta at 2.90 to 3.52 Å. Si1 has 10 Ta (8 at 2.76 and 2 at 3.03 Å). Si2 has 1 Si at 2.46 Å and 8 Ta (2 at 2.61, 2 at 2.66 and 4 at 2.69 Å).", "Formation energy: −0.346 eV per atom, from bcc Ta (space group Im-3m) and Si (space group Fd-3m).", "Magnetism: no moments. No lower state came from starting with parallel spins.", "Band gap (vdW-DF2): none, so it is a metal. The density of states at the Fermi level, averaged over about 0.1 eV, is 0.40 per eV per atom."]}, "run_times": {"this_calculation": ["VASP, vdW-DF2 single point, 4 runs (16 atoms): from 44 s (16 k-points, spin-polarised, light settings) to 85 s (200 k-points) on 32 vCPUs, summing to 4.9 min.", "The learned potential PET-OMat, finite-difference Hessian to precondition DFT's relaxation, 2 runs (16 atoms): 8 to 10 s each on 4 vCPUs (Intel Xeon).", "VASP, vdW-DF2 relaxation, 2 runs (16 atoms): 3.0 min (75 k-points, 4 steps) and 5.0 min (200 k-points, 3 steps) on 32 vCPUs.", "VASP, vdW-DF2 single point with band energies (16 atoms, 200 k-points, bands at 61 k-points): 3.0 min on 32 vCPUs (Intel Xeon).", "Together these used 8.5 vCPU-hours."]}}